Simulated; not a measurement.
{"formula": "InGa3P4", "space_group": "P-43m", "property": "point defect", "of": {"defect": "interstitial H"}, "method": {"name": "DD-RSH-CAM supercell at one k-point, with the atoms held where r²SCAN left them after a search in PBEsol, and corrected for its size", "program": "VASP 6.6.1, with our DFT code for the band gap and the permittivities, and pydefect 0.10.1 for the correction", "known_error": "Hydrogen's levels were 0.13 eV from measured ones on average in eight semiconductors."}, "notes": ["Charges from +1 to −1 were calculated, in a supercell of 48 atoms whose images lie 9.6 Å apart. There, at one mean-value k-point, away from Γ, VASP relaxed ten defect structures with PBEsol, and then, with r²SCAN, the best at each charge that the defect held. A relaxation stops, often at its first step in the second functional, once it is predicted to gain under 4 meV more in the first or 8 meV in the second, and that gain is counted. One that runs out of steps may have up to 50 meV left. The size correction (after Kumagai and Oba) uses a static permittivity of 11.9.", "VASP then ran DD-RSH-CAM on four of the defect's structures and on the perfect cell, with the atoms held. Those are the states that were stable in r²SCAN or might become so, and the hybrid hasn't tested any other charge. The valence-band top is the perfect cell's highest level, moved by r²SCAN's step from its k-point to the true top, and the gap of 2.2 eV is DD-RSH-CAM's by our DFT code. DD-RSH-CAM's share of exact exchange falls from 100% at short range to 10% at long range, which is the inverse of the crystal's electronic permittivity, and is half way between at 0.4 Å.", "Only its likeliest places were calculated, so a lower one may have been missed. Only the nearest neighbours are listed, so longer bonds may be left out.", "The remaining notes are on the crystal's structure and ground state.", "The gap in r²SCAN is typically 20 to 30% too narrow, by our tests."], "values": {"host_band_gap_eV": 2.15, "stable_charges": [1, -1], "transition_levels": [{"charges": "+1/-1", "above_valence_band_eV": 1.38, "below_conduction_band_eV": 0.77}]}, "structure": {"cell": {"a": 5.566}, "sites": [["In", "1a", 0, 0, 0], ["Ga", "3c", 0, 0.5, 0.5], ["P", "4e", 0.2602, 0.2602, 0.2602]], "relaxed_in": "r²SCAN", "starting_structure": "an ordered model of a disordered alloy, made by putting other elements into a structure from the Materials Project or the Crystallography Open Database and relaxing it with the learned potential PET-OMat"}, "ground_state": {"method": "r²SCAN", "program": "our DFT code", "energy_above_hull_meV_per_atom": 25, "magnetic_order": "none"}, "repeats": [{"of": "the study of a defect in DD-RSH-CAM", "report": ["Our DFT code repeated one DD-RSH-CAM run for each charge that counts, on the structure that was picked from VASP's runs, with its own PAW files. Counting from the valence-band top, it has (+1/−1) at 1.36 eV (1.38 eV). VASP's values are in brackets. The gap, the step from the supercell's k-point to the true valence-band top and the permittivity weren't repeated. Our DFT code's orbitals weren't examined, so VASP's runs decide which states count."], "run_times": {"this_calculation": ["Our DFT code, DD-RSH-CAM single point, 4 runs (1 k-point): from 2.6 min (49 atoms, charged cell) to 6.7 min (49 atoms, spin-polarised) on 16 vCPUs (AMD EPYC), summing to 15 min.", "pydefect, finite-size charge corrections, 2 runs: 2 s each on 4 vCPUs (Intel Xeon).", "Our DFT code, r²SCAN single point with band energies (8 atoms, 108 k-points, bands at 26 k-points): 8 s on 4 vCPUs (AMD EPYC).", "Together these used 4.0 vCPU-hours."]}}], "notes_on_the_results": {"notes": ["As the Fermi level rises through the gap, the defect's charge goes from +1 to −1. (+1/−1) lies 1.38 eV above the valence-band top and 0.77 eV below the conduction-band bottom. It takes more than one electron at once (negative U), and there the charge 0 lies 0.47 eV higher.", "Counting from the valence-band top, the study from r²SCAN's energies, in HSE06's gap of 2.0 eV, has (+1/−1) at 1.30 eV. That puts (+1/−1) 0.74 eV below HSE06's conduction-band bottom.", "At a charge of +1, it has 1 P at 1.40 Å. At a charge of −1, it has 2 Ga at 1.81 to 2.10 Å."]}, "run_times": {"this_property": ["Our DFT code, r²SCAN DFPT permittivity and Born charges with their ground state (8 atoms, 5×5×5 k-mesh, 7×7×7 k-mesh for the density and further k-points of its own for the field's response): 45 s on 4 vCPUs (AMD EPYC).", "Our DFT code, RPA@r²SCAN dielectric matrix at one q-point with its ground state (8 atoms, 4 k-points, 720 empty bands, 150 eV screening cutoff): 8 s on 16 vCPUs (AMD EPYC).", "Our DFT code, DD-RSH-CAM single point (8 atoms, 54 k-points): 18 s on 16 vCPUs (AMD EPYC).", "Our DFT code, DD-RSH-CAM's screened stand-in single point with band energies (8 atoms, 54 k-points, bands at 1 k-point): 25 s on 16 vCPUs (AMD EPYC).", "Our DFT code, r²SCAN single point (8 atoms, 54 k-points): 6 s on 4 vCPUs (AMD EPYC).", "Our DFT code, HSE06 single point with band energies (8 atoms, 54 k-points, bands at 1 k-point): 13 s on 16 vCPUs (AMD EPYC).", "Our DFT code, r²SCAN single point with band energies (8 atoms, 108 k-points, bands at 4 k-points): 6 s on 4 vCPUs (AMD EPYC).", "Our DFT code, r²SCAN DFPT Γ-point phonons, permittivity and Born charges with their ground state (8 atoms, 5×5×5 k-mesh, 7×7×7 k-mesh for the density and further k-points of its own for the field's response): 20 s on 16 vCPUs (AMD EPYC).", "pydefect, finite-size charge corrections, 15 runs: 2 to 3 s each on 4 vCPUs, summing to 32 s.", "Its runs, timed or not, include those on the perfect crystal, and the semilocal search for the defect's structures."]}}